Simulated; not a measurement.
{"formula": "LiAg2Al", "space_group": "Fm-3m", "property": "plasma frequency and Fermi velocity", "method": {"name": "r²SCAN", "program": "The DFT code and BoltzTraP2 26.3.1", "known_error": "In our tests on 28 metals, its plasma frequencies missed the measured ones by 13% in the median and were mostly too high, most of all in the magnets Fe and FeSn, at 1.7 and 2.6 times the measured."}, "notes": ["BoltzTraP2 interpolated the bands from 120 irreducible k-points. The sums over the Fermi surface are at 300 K, without spin–orbit coupling. The plasma frequency is Drude's, unscreened. All electrons are taken to have one mean free path λ, which isn't calculated. Correlations that make electrons heavier are left out."], "structure": {"cell": {"a": 6.285}, "sites": [["Li", "4a", 0, 0, 0], ["Ag", "8c", 0.25, 0.25, 0.25], ["Al", "4b", 0.5, 0.5, 0.5]], "relaxed_in": "r²SCAN", "starting_structure": "a measured one from the Crystallography Open Database"}, "values": {"plasma_frequency_eV": 8.57, "rms_fermi_velocity_1e5_m_per_s": 13.0, "resistivity_times_mean_free_path_1e-16_ohm_m2": 8.76}, "ground_state": {"method": "r²SCAN", "program": "dft", "energy_above_hull_meV_per_atom": 0, "magnetic_order": "none"}, "notes_on_the_results": {"notes": ["On their own k-mesh, these sums have 0.26 states per eV and atom at the Fermi level."]}, "run_times": {"this_property": ["r²SCAN single point with band energies, 3 runs (4 atoms, 9×9×9 k-mesh): from 5 s (bands at 56 k-points) to 9 s (bands at 320 k-points) on 4 vCPUs (AMD EPYC), summing to 20 s.", "BoltzTraP2, band interpolation and Boltzmann transport, 2 runs (4 atoms, 3 bands): 7 s (56 irreducible k-points) and 7 s (120 irreducible k-points) on 4 vCPUs (Intel Xeon).", "Together these used 2.3 vCPU-minutes."]}}